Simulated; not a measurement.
{"formula": "CsTlAg2Br4", "space_group": "I222", "property": "refractive index and optical absorption", "method": {"name": "r²SCAN with spin–orbit coupling, by independent particles, with the shift that would give HSE06's gap without the coupling, and without excitons, local fields or phonons", "program": "dft", "known_error": "In our tests it missed 15 measured gaps of compounds of Tl, Pb or Bi by 0.4 eV on average, mostly too low, and eight refractive indices were 4% too high."}, "notes": ["Each transition is smeared by 0.1 eV, which limits how well an onset is placed.", "In our tests on five halides of Tl or Pb, HSE06's gap with the coupling was 0.4 to 1.0 eV narrower than the measured one.", "The remaining notes are on the crystal's structure and ground state.", "r²SCAN+rVV10 puts Cu's and Ag's filled d levels too high, so such a compound's gap is typically 1 to 2 eV too narrow, and can close."], "structure": {"cell": {"a": 7.915, "b": 8.186, "c": 8.263}, "sites": [["Cs", "2a", 0, 0, 0], ["Tl", "2c", 0, 0, 0.5], ["Ag", "4j", 0, 0.5, 0.1818], ["Br", "8k", 0.2282, 0.291, 0.7805]], "relaxed_in": "r²SCAN+rVV10", "starting_structure": "a calculated one from the Alexandria database"}, "values": {"refractive_index_at_long_wavelengths": 1.99, "electronic_permittivity": 3.96, "refractive_index_at_589_nm": 2.07, "refractive_index_at_589_nm_by_polarisation": {"along a": 2.11, "along b": 2.08, "along c": 2.01}, "birefringence_at_long_wavelengths": 0.096, "birefringence_at_589_nm": 0.102, "abbe_number": 17, "onset_of_direct_absorption_at_1_per_μm_eV": 3.71, "onset_above_band_gap_eV": 0.65, "onset_of_direct_absorption_at_10_per_μm_eV": 4.06, "direct_absorption_at_589_nm_per_μm": 0, "efficiency_of_an_ideal_solar_cell_0.5_μm_thick_by_direct_absorption_percent": 0.6}, "ground_state": {"method": "r²SCAN+rVV10", "program": "dft", "energy_above_hull_meV_per_atom": 66, "magnetic_order": "none"}, "notes_on_the_results": {"notes": ["Every transition is moved up by 0.78 eV, which without the coupling would make the least direct gap 3.79 eV, as in HSE06. The coupling narrows r²SCAN's least direct gap by 0.28 eV, to 2.73 eV, which the shift makes 3.51 eV. It narrows r²SCAN's band gap by 0.01 eV, and the same change turns the 3.08 eV in HSE06 into 3.07 eV.", "Some polarisation reaches 1 per μm at 3.67 eV, and at 3.79 eV all of them do, a spread of 0.11 eV. By axis, it is first reached at 3.79 eV along a, 3.67 eV along b and 3.70 eV along c.", "Up to 11 eV, the mean ε₂, smoothed by 0.1 eV, has peaks of 4.1 at 5.0 eV, 4.1 at 6.4 eV and 3.7 at 9.2 eV.", "Sunlight (AM1.5G) offers 1.5 mA/cm² above the band gap of 3.07 eV, of which a film 500 nm thick on a mirror, with no reflection at its front, absorbs 0.2 by direct transitions. With only the radiative loss of a perfect absorber with that gap, a film's efficiency would be 0.6%. With so indirect a gap a real film also absorbs with a phonon's help, as silicon does, and could be far more efficient.", "Without the coupling, by the same functional and shift, absorption would reach 1 per μm at 3.79 eV, which is 0.71 eV above its band gap of 3.08 eV; the index at 589 nm would be 2.05; the Abbe number would be 18.2; a film's efficiency would be 0.2%."]}, "run_times": {"this_property": ["r²SCAN single point, 2 runs (8 atoms): 13 s (32 k-points) and 30 s (192 k-points) on 4 vCPUs (Intel Xeon).", "r²SCAN single point with band energies, 2 runs (8 atoms, 32 k-points): 17 s (bands at 15 k-points) and 32 s (bands at 54 k-points) on 4 vCPUs (Intel Xeon).", "HSE06 single point with band energies (8 atoms, 32 k-points, bands at 1 k-point): 36 s on 16 vCPUs (Intel Xeon).", "r²SCAN+SOC single point with band energies (8 atoms, 32 k-points, with a search for the band edges over many further k-points): 22 s on 16 vCPUs (Intel Xeon).", "r²SCAN+SOC single point with independent-particle optics (8 atoms, 45 k-points, 2,880-point k-mesh for the optics, 182 bands): 19 min on 16 vCPUs (Intel Xeon).", "r²SCAN single point with independent-particle optics (8 atoms, 45 k-points, 2,880-point k-mesh for the optics, 91 bands): 2.5 min on 16 vCPUs (Intel Xeon).", "r²SCAN single point with independent-particle optics (8 atoms, 4×4×4 k-mesh, 91 bands, k·p interpolation between the k-points): 94 s on 4 vCPUs (Intel Xeon).", "Together these used 6.3 vCPU-hours."]}}